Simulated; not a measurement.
{"material": "amorphous SiO₂/largely crystalline HfO₂ with an oxide layer of 75% Ge and 25% Y", "family": "dipole layers between amorphous silica and largely crystalline hafnia", "design": {"dopant": "Ge", "codopant": "Y", "share": 25}, "added_cations_1e14_per_cm2": {"Ge": 5.44, "Y": 1.81}, "method": "Learned potentials made this structure. NEP89 quenched the two films, and PET-MAD relaxed them, and then, with every mass set to 25 u, melted the middle of the stack at 5000 K, held it at 3200 K for 4.5 ps, cooled it to 1400 K in 9 ps and then to 100 K, and relaxed it. r²SCAN at 500 eV (PAW, Γ point, dipole correction) then relaxed it for up to 12 steps, towards 0.12 eV/Å. Atoms tagged 0 stayed where the potentials put them, and those tagged 2 moved as one body. The undoped stacks' and crystalline oxides' values were calculated beforehand in the DFT code, with the same PAW files. A threshold shift is the vacuum step of a blank, which is the same stack with a layer of HfO₂, less this stack's.", "check_against_measurements": "This method missed its check: for six elements, differences between mean shifts were 0.32 V off, where 0.25 was allowed and predicting no change gives 0.44. That supports a large change's direction, and not its size. The other quantities are unchecked. No measured shift was compared for Ge. Measured with Y alone, in other stacks: −0.14 V for 0.1 nm of its oxide, and −0.22 V for 0.7 nm (Zheng et al., IEEE Transactions on Electron Devices, 2022).", "limits": "There is no silicon channel, gate metal or fixed charge, and the layer was put at the interface by hand. The potentials have no explicit long-range electrostatics. PET-MAD's energies favour large dipoles more than r²SCAN's do, so it probably exaggerates differences between layers. The slab's free faces can set its gap. The melt's height is fixed by an assumed volume for each oxide, which the added thickness mostly repeats.", "note": "This is one small glass. Its step scatters from glass to glass by 0.6 to 1.2 V, depending on the layer, so only the mean of many is a prediction. A state's shares are as the DFT code divides it among the atoms, and another division would give other shares.", "zero_of_the_shifts": "The blank only adds HfO₂ to HfO₂, which should shift nothing, yet its vacuum step lies 0.26 ± 0.05 V from that of the stack with no layer, for an unknown cause. So the zero of these shifts is unsure by about that much, and those from the blank were mostly more negative than the measured ones. This layer's mean shift is negative from the blank and positive from the stack with no layer, so the calculation doesn't show which way it moves a threshold.", "threshold_shift_of_all_cells_V": {"mean": -0.084, "standard_error": 0.071, "cells": 126, "mean_from_the_stack_with_no_layer": 0.177}, "r2SCAN": {"vacuum_step_hafnia_less_silica_eV": -2.841, "slab_gap_eV": 3.227, "highest_filled_state_shares": {"Si": 0.03, "O": 0.95, "Hf": 0.0, "Ge": 0.0, "Y": 0.01}, "lowest_empty_state_shares": {"Si": 0.01, "O": 0.55, "Hf": 0.28, "Ge": 0.15, "Y": 0.0}, "threshold_shift_V": 0.819, "largest_force_left_eV_per_angstrom": 0.103, "dopants": {"Ge": {"effective_coordination_number": 4.23, "oxygen_bond_angstrom": 1.783, "share_of_its_oxygens_on_Si": 0.29, "share_of_its_oxygens_on_Hf": 0.79}, "Y": {"effective_coordination_number": 4.0, "oxygen_bond_angstrom": 2.189, "share_of_its_oxygens_on_Si": 0.56, "share_of_its_oxygens_on_Hf": 0.56}}, "Si_O_Si_bridges": 40, "oxygens_on_one_Si": 16, "O_O_bonds": 0}, "structure_from_the_learned_potentials": {"cell_angstrom": [10.5, 10.5, 29.0], "elements": "Si O O Si O O Si O O O O O O O O O O O Si Si O Si O O O O Si Si O O Si O O Si Si O Si O Si Si O O O O Si Si O O O O O O O Si Si O O O Si Si Si O O Si O O O Si O O O Si O Hf Hf O Hf O O O Hf O O Hf O O O O O O Hf Hf Hf O O O O Hf O Hf Hf O O Hf Hf O O Hf O Hf Hf O Hf O Hf O Hf O O O O O Hf O O Hf O O O Hf O O O O O O O O O O O Hf O Hf O Ge O O O Ge Ge Ge O O O O O Ge O Y O O O Ge O Y O", "tags": "11011001011100100110111101100100010001010000011110010010001101101000101011122212211221222112121122221112122112222112111122112212112121122122111211111111111111111111111", "positions_angstrom": [[5.821, 2.309, 16.68], [3.594, 6.779, 9.6], [6.627, 9.704, 5.314], [8.829, 4.874, 11.137], [2.53, 3.833, 13.046], [6.718, 4.893, 7.508], [4.509, 2.993, 8.221], [5.886, 2.935, 9.074], [7.6, 8.615, 7.606], [8.445, 4.165, 12.545], [4.177, 8.2, 11.572], [6.437, 2.632, 15.256], [5.556, 5.339, 5.171], [1.045, 4.351, 5.832], [3.873, 9.618, 9.673], [8.348, 3.036, 8.171], [1.243, 9.675, 5.445], [7.609, 4.725, 10.048], [3.246, 8.209, 10.251], [0.204, 8.68, 6.222], [3.668, 1.348, 14.022], [5.805, 8.532, 11.612], [2.425, 7.197, 19.932], [1.617, 8.222, 10.102], [4.457, 6.346, 7.29], [9.057, 0.501, 12.082], [5.697, 7.266, 14.145], [7.862, 9.688, 6.391], [9.864, 2.401, 6.134], [1.649, 2.62, 10.576], [4.021, 10.445, 8.331], [7.293, 3.114, 5.723], [2.915, 6.08, 5.198], [0.37, 3.074, 9.734], [3.371, 5.82, 8.353], [4.822, 3.277, 6.642], [7.117, 3.914, 8.752], [8.049, 10.402, 9.652], [1.555, 5.878, 6.087], [2.959, 7.14, 15.171], [3.652, 4.265, 8.771], [3.831, 10.454, 5.21], [1.917, 5.953, 7.668], [3.85, 1.557, 8.42], [6.113, 4.17, 6.169], [9.295, 0.571, 10.452], [6.599, 8.289, 10.178], [9.439, 6.665, 14.075], [6.056, 9.971, 12.256], [1.891, 1.73, 6.063], [5.171, 9.845, 7.349], [9.629, 2.054, 10.012], [8.015, 0.734, 6.88], [0.844, 2.901, 6.568], [10.052, 7.027, 12.653], [9.223, 9.119, 5.713], [2.683, 10.059, 7.495], [0.941, 3.118, 8.181], [0.254, 8.81, 9.431], [7.837, 8.811, 9.249], [2.395, 0.167, 6.008], [2.465, 3.23, 15.939], [5.983, 8.55, 15.134], [8.362, 2.306, 6.7], [0.162, 10.274, 10.101], [4.749, 7.971, 5.292], [0.517, 7.113, 5.83], [4.431, 6.442, 5.676], [9.279, 8.122, 9.615], [0.293, 8.938, 7.828], [10.217, 4.438, 10.337], [5.069, 9.499, 5.75], [5.352, 7.311, 20.173], [6.501, 5.388, 19.687], [0.921, 4.461, 16.456], [3.747, 9.092, 22.01], [4.864, 7.344, 22.298], [6.229, 0.341, 23.771], [6.408, 6.103, 15.064], [3.745, 5.597, 22.01], [4.862, 0.343, 22.296], [1.919, 8.368, 15.019], [9.334, 4.187, 16.864], [7.528, 9.086, 23.399], [3.747, 2.095, 22.008], [10.281, 3.988, 20.144], [8.997, 5.59, 22.01], [6.273, 2.087, 21.812], [8.672, 0.337, 23.821], [7.696, 8.189, 18.582], [6.622, 7.518, 16.71], [2.279, 9.091, 23.403], [1.44, 5.418, 19.688], [3.423, 3.845, 23.822], [2.451, 3.744, 20.265], [5.06, 4.032, 20.128], [8.672, 3.835, 23.82], [4.862, 3.846, 22.296], [8.676, 7.339, 23.827], [7.524, 2.086, 23.397], [4.051, 0.132, 18.245], [10.078, 10.219, 14.72], [1.033, 3.477, 18.144], [2.276, 2.093, 23.398], [0.823, 9.569, 16.036], [0.98, 3.843, 23.772], [8.998, 9.086, 22.01], [1.142, 8.896, 19.714], [5.76, 6.159, 18.002], [10.116, 7.338, 22.302], [10.112, 3.838, 22.297], [1.027, 9.082, 21.819], [7.527, 5.587, 23.399], [0.563, 0.29, 20.025], [3.939, 7.229, 18.538], [3.428, 7.345, 23.829], [1.098, 2.212, 19.674], [5.324, 8.949, 17.994], [3.661, 7.273, 16.601], [0.619, 6.029, 17.853], [6.275, 9.085, 21.815], [6.235, 7.339, 23.772], [2.648, 2.069, 12.159], [5.062, 3.43, 17.584], [6.23, 3.841, 23.77], [2.276, 5.594, 23.402], [2.771, 9.19, 18.52], [1.023, 2.087, 21.814], [8.442, 5.588, 19.032], [9.424, 7.197, 18.145], [6.274, 5.588, 21.814], [6.728, 1.35, 17.702], [1.024, 5.587, 21.816], [4.957, 0.116, 20.012], [10.31, 7.394, 20.113], [3.422, 0.344, 23.821], [8.996, 2.086, 22.006], [1.367, 0.612, 12.779], [0.985, 7.338, 23.778], [0.981, 0.343, 23.772], [2.021, 5.783, 15.129], [6.462, 9.205, 19.767], [7.783, 0.22, 20.006], [10.112, 0.337, 22.297], [4.082, 7.013, 14.039], [7.793, 1.645, 19.078], [1.019, 6.235, 12.517], [2.114, 0.487, 16.489], [4.574, 1.173, 16.499], [9.182, 3.917, 18.618], [3.056, 1.681, 15.58], [3.814, 3.597, 18.92], [9.482, 2.049, 18.657], [7.538, 3.41, 19.355], [3.182, 5.238, 18.44], [4.51, 1.968, 11.667], [3.09, 1.872, 18.838], [1.376, 4.944, 13.593], [0.12, 8.882, 17.82], [8.366, 4.928, 14.59], [9.095, 6.44, 11.49], [0.112, 4.172, 14.58], [10.391, 8.59, 12.427], [10.391, 10.247, 12.968], [6.322, 7.378, 12.671], [5.761, 1.324, 13.152], [8.497, 7.011, 16.445]]}, "structure_after_r2SCAN": {"cell_angstrom": [10.5, 10.5, 29.0], "elements": "Si O O Si O O Si O O O O O O O O O O O Si Si O Si O O O O Si Si O O Si O O Si Si O Si O Si Si O O O O Si Si O O O O O O O Si Si O O O Si Si Si O O Si O O O Si O O O Si O Hf Hf O Hf O O O Hf O O Hf O O O O O O Hf Hf Hf O O O O Hf O Hf Hf O O Hf Hf O O Hf O Hf Hf O Hf O Hf O Hf O O O O O Hf O O Hf O O O Hf O O O O O O O O O O O Hf O Hf O Ge O O O Ge Ge Ge O O O O O Ge O Y O O O Ge O Y O", "tags": "11011001011100100110111101100100010001010000011110010010001101101000101011122212211221222112121122221112122112222112111122112212112121122122111211111111111111111111111", "positions_angstrom": [[6.072, 1.73, 16.583], [3.654, 6.746, 9.615], [6.627, 9.704, 5.314], [8.896, 4.731, 11.117], [2.666, 3.531, 12.922], [6.718, 4.893, 7.508], [4.509, 2.993, 8.221], [5.882, 2.948, 9.082], [7.6, 8.615, 7.606], [8.492, 3.975, 12.496], [4.226, 8.163, 11.579], [6.659, 2.14, 15.176], [5.556, 5.339, 5.171], [1.045, 4.351, 5.832], [3.861, 9.604, 9.676], [8.348, 3.036, 8.171], [1.243, 9.675, 5.445], [7.658, 4.686, 10.053], [3.287, 8.173, 10.251], [0.204, 8.68, 6.222], [3.931, 0.976, 13.871], [5.875, 8.36, 11.599], [2.725, 6.599, 19.854], [1.656, 8.124, 10.081], [4.457, 6.346, 7.29], [9.182, 0.376, 12.142], [5.85, 6.913, 14.077], [7.862, 9.688, 6.391], [9.864, 2.401, 6.134], [1.67, 2.336, 10.543], [4.021, 10.445, 8.331], [7.293, 3.114, 5.723], [2.915, 6.08, 5.198], [0.416, 2.911, 9.725], [3.371, 5.82, 8.353], [4.822, 3.277, 6.642], [7.117, 3.914, 8.752], [8.08, 10.282, 9.731], [1.555, 5.878, 6.087], [3.117, 6.669, 15.14], [3.652, 4.265, 8.771], [3.831, 10.454, 5.21], [1.917, 5.953, 7.668], [3.85, 1.557, 8.42], [6.113, 4.17, 6.169], [9.349, 0.444, 10.493], [6.619, 8.155, 10.139], [9.585, 6.409, 14.074], [6.251, 9.746, 12.292], [1.891, 1.73, 6.063], [5.171, 9.845, 7.349], [9.646, 1.907, 9.966], [8.015, 0.734, 6.88], [0.844, 2.901, 6.568], [10.196, 6.808, 12.66], [9.223, 9.119, 5.713], [2.683, 10.059, 7.495], [0.941, 3.118, 8.181], [0.281, 8.7, 9.418], [7.862, 8.718, 9.242], [2.395, 0.167, 6.008], [2.63, 2.612, 15.816], [6.192, 8.099, 15.161], [8.362, 2.306, 6.7], [0.202, 10.127, 10.169], [4.749, 7.971, 5.292], [0.517, 7.113, 5.83], [4.431, 6.442, 5.676], [9.303, 8.003, 9.589], [0.293, 8.938, 7.828], [10.295, 4.261, 10.381], [5.069, 9.499, 5.75], [5.698, 6.668, 20.106], [6.793, 4.767, 19.586], [1.169, 3.869, 16.359], [4.134, 8.448, 21.937], [5.251, 6.699, 22.226], [6.616, -0.304, 23.698], [6.571, 5.686, 14.915], [4.132, 4.953, 21.937], [5.249, -0.302, 22.223], [2.017, 7.844, 14.979], [9.633, 3.561, 16.835], [7.915, 8.442, 23.326], [4.134, 1.45, 21.935], [10.602, 3.349, 20.087], [9.384, 4.945, 21.937], [6.66, 1.442, 21.739], [9.059, -0.308, 23.748], [8.023, 7.62, 18.457], [6.887, 6.951, 16.633], [2.666, 8.446, 23.33], [1.756, 4.808, 19.602], [3.81, 3.2, 23.749], [2.775, 3.124, 20.209], [5.394, 3.392, 20.061], [9.059, 3.19, 23.747], [5.249, 3.201, 22.223], [9.064, 6.694, 23.754], [7.911, 1.441, 23.324], [4.399, -0.461, 18.16], [10.22, 9.886, 14.743], [1.365, 2.915, 18.097], [2.663, 1.448, 23.325], [0.968, 9.09, 15.968], [1.367, 3.199, 23.699], [9.386, 8.442, 21.937], [1.432, 8.293, 19.621], [6.049, 5.57, 17.907], [10.503, 6.694, 22.229], [10.499, 3.193, 22.224], [1.414, 8.437, 21.746], [7.914, 4.943, 23.326], [0.842, -0.329, 19.998], [4.231, 6.642, 18.474], [3.815, 6.701, 23.756], [1.428, 1.587, 19.586], [5.626, 8.327, 17.946], [3.811, 6.776, 16.579], [0.927, 5.434, 17.774], [6.662, 8.44, 21.742], [6.622, 6.694, 23.7], [2.782, 1.765, 12.052], [5.334, 2.831, 17.53], [6.617, 3.197, 23.698], [2.663, 4.949, 23.329], [3.089, 8.663, 18.532], [1.41, 1.442, 21.741], [8.755, 4.97, 19.028], [9.717, 6.562, 18.071], [6.662, 4.944, 21.741], [6.986, 0.74, 17.589], [1.412, 4.942, 21.744], [5.312, -0.496, 19.938], [10.641, 6.741, 20.039], [3.81, -0.3, 23.748], [9.383, 1.441, 21.934], [1.508, 0.352, 12.849], [1.372, 6.693, 23.704], [1.368, -0.302, 23.699], [2.248, 5.275, 15.085], [6.788, 8.581, 19.689], [8.101, -0.405, 19.884], [10.5, -0.307, 22.224], [4.238, 6.651, 14.002], [8.099, 1.014, 18.943], [1.158, 5.997, 12.537], [2.388, -0.118, 16.368], [4.819, 0.611, 16.391], [9.496, 3.287, 18.577], [3.3, 1.094, 15.444], [4.114, 2.986, 18.872], [9.798, 1.416, 18.567], [7.84, 2.773, 19.248], [3.517, 4.649, 18.411], [4.63, 1.732, 11.516], [3.402, 1.243, 18.779], [1.512, 4.621, 13.502], [0.384, 8.278, 17.752], [8.58, 4.593, 14.56], [9.225, 6.277, 11.49], [0.27, 3.81, 14.481], [10.506, 8.377, 12.44], [10.502, 10.032, 12.98], [6.384, 7.14, 12.588], [5.994, 1.18, 12.957], [8.715, 6.211, 16.431]]}, "run_times": ["melt and quench of 2 cells with the learned potential PET-MAD, 64 runs (167 atoms): 2,322 to 6,673 s each on 4 vCPUs (AMD EPYC, Intel Xeon).", "r²SCAN relaxation, 127 runs (167 atoms): 107 to 737 s each on 16 vCPUs (AMD EPYC, Intel Xeon).", "HSE06 single point, 4 runs (167 atoms): 471 to 529 s each on 16 vCPUs (AMD EPYC)."]}